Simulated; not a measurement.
{"formula": "Cs3AlO3", "space_group": "P2_1/c", "property": "surface energy and band edges", "of": {"face": "(1 0 0)", "termination": "Cs, with O at 1.38 Å beneath it as cut"}, "method": {"name": "r²SCAN on a slab, with HSE06 for the band edges that are marked so", "program": "our DFT code", "known_error": "In our tests on ten faces, ionisation energies were on average 0.4 eV off in HSE06 and 0.8 in r²SCAN, and up to 1.1 and 1.7 too low (MgO), and seven faces' affinities 0.3 and 0.4 eV off on average, and up to 0.9 and 1.2; the surface energy is untested."}, "notes": ["The cut isn't flat, but goes round some atoms.", "The slab is bare and stoichiometric. A learned potential (PET-OMat) chose its cut and starting positions, from which r²SCAN relaxed it, with its middle held. A reconstruction may have been missed.", "The remaining notes are on the crystal's structure and ground state.", "The gap in r²SCAN is typically 20 to 30% too narrow, by our tests."], "caution": "Some of these results are doubtful; see the notes after them.", "structure": {"cell": {"a": 7.922, "b": 12.763, "c": 7.209, "beta": 114.61}, "sites": [["Cs", "4e", 0.019, 0.1509, 0.4369], ["Cs", "4e", 0.2258, 0.0625, 0.0144], ["Cs", "4e", 0.4266, 0.6959, 0.6317], ["Al", "4e", 0.3592, 0.5446, 0.0138], ["O", "4e", 0.1731, 0.5994, 0.8032], ["O", "4e", 0.3346, 0.5614, 0.2421], ["O", "4e", 0.4142, 0.0892, 0.4678]], "relaxed_in": "r²SCAN", "starting_structure": "a calculated one from the Materials Project", "slab": {"atoms": 84, "thickness_A": 21.6, "surface_cell": {"a": 7.21, "b": 12.76, "gamma": 90.0}}}, "values": {"surface_energy_J_per_m2": 0.18, "ionisation_energy_eV": 2.55, "electron_affinity_eV": -0.42, "ionisation_energy_hse06_eV": 3.23, "electron_affinity_hse06_eV": -0.54, "tensile_surface_stress_averaged_over_directions_N_per_m": 0.2, "outer_atoms_move_out_from_slab_middle_A": {"Cs": -0.29}}, "ground_state": {"method": "r²SCAN", "program": "our DFT code", "energy_above_hull_meV_per_atom": 0, "magnetic_order": "none"}, "notes_on_the_results": {"notes": ["The slab's lowest empty level lies 0.7 eV below the crystal's conduction band. It isn't counted as a state of the face, since it is bound by under 0.7 eV, if at all, and so probably spreads into the vacuum.", "The surface stress isn't converged with thickness: a thinner slab gives 0.4 N/m.", "The cut breaks 13.0 Cs–O (3.07 to 3.69 Å) bonds per nm², besides 4.3 Cs–O (3.72 Å) contacts, for the two new faces together.", "The remaining notes are on the crystal's structure and ground state.", "An estimate puts this formula's other structure higher. It rests on a stored DFT result in ABINIT's r²SCAN, shifted by a fit to the scale of our DFT code's r²SCAN. Only the shift depends on a structure that a learned potential relaxed."]}, "run_times": {"this_property": ["The learned potential PET-OMat, first guess at the structure, which DFT may not use (28 atoms): 15 s on 4 vCPUs (AMD EPYC).", "The learned potential PET-OMat, screening and relaxations of candidate slabs, 3 runs (at most 128 atoms): from 3.4 min (1 face) to 16 min (14 faces) on 16 vCPUs (AMD EPYC), summing to 23 min.", "Our DFT code, r²SCAN relaxation in a fixed cell, 6 runs (cell with vacuum): from 26 s (28 atoms, 9 k-points, 6 steps) to 2.1 min (84 atoms, 6 k-points, 6 steps) on 16 vCPUs (AMD EPYC), summing to 6.3 min.", "Our DFT code, r²SCAN single point, 6 runs: from 18 s (28 atoms, 24 k-points) to 42 s (28 atoms, 9 k-points, cell with vacuum) on 4 vCPUs (AMD EPYC), summing to 2.5 min.", "Our DFT code, r²SCAN single point, 7 runs (cell with vacuum): from 18 s (56 atoms, 2 k-points) to 63 s (84 atoms, 6 k-points) on 16 vCPUs (AMD EPYC), summing to 4.5 min.", "Our DFT code, r²SCAN single point with band energies, 3 runs (cell with vacuum): from 59 s (56 atoms, 9 k-points, bands at 20 k-points) to 2.4 min (84 atoms, 6 k-points, bands at 17 k-points) on 16 vCPUs (AMD EPYC), summing to 4.8 min.", "Our DFT code, r²SCAN single point with band energies, 2 runs (28 atoms, bands at 1 k-point): 16 s (12 k-points) and 19 s (18 k-points) on 4 vCPUs (AMD EPYC).", "Our DFT code, HSE06 single point (28 atoms, 18 k-points): 29 s on 32 vCPUs (AMD EPYC).", "Our DFT code, HSE06 single point, 3 runs (cell with vacuum): from 31 s (28 atoms, 4 k-points) to 70 s (56 atoms, 2 k-points) on 16 vCPUs (AMD EPYC), summing to 2.7 min.", "Together these used 11 vCPU-hours.", "These runs were for 3 cuts of its faces together."]}}